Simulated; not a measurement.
{"material": "amorphous SiO₂/largely crystalline HfO₂ with an oxide layer of Ra, at 3.6×10¹⁴ cations/cm²", "family": "thinner and thicker dipole layers between amorphous silica and largely crystalline hafnia", "design": {"dopant": "Ra", "codopant": null, "share": 50, "cations": 4}, "added_cations_1e14_per_cm2": {"Ra": 3.63}, "method": "Learned potentials made this structure. NEP89 quenched the two films, and PET-MAD relaxed them, and then, with every mass set to 25 u, melted the middle of the stack at 5000 K, held it at 3200 K for 4.5 ps, cooled it to 1400 K in 9 ps and then to 100 K, and relaxed it. r²SCAN at 500 eV (PAW, Γ point, dipole correction) then relaxed it for up to 12 steps, towards 0.12 eV/Å. Atoms tagged 0 stayed where the potentials put them, and those tagged 2 moved as one body. The undoped stacks' and crystalline oxides' values were calculated beforehand in the DFT code, with the same PAW files. A threshold shift is the vacuum step of a blank, which is the same stack with a layer of HfO₂, less this stack's. The blank's layer has as many cations as this one. What HSE06 adds to the blank is taken from a blank with eight. No cell was tested for whether bonds still join the silica to the hafnia.", "check_against_measurements": "At this dose the method failed its check. With La, Al and Y, mean shifts from the blank were 0.165 V off, where predicting no shift gives 0.166, though the three came out in the measured order. From the stack with no layer, which wasn't the check's zero, they were 0.05 V off. The measured values were interpolated or scaled from other doses, and the other elements and quantities are unchecked at this one. No measured shift was compared for Ra.", "limits": "There is no silicon channel, gate metal or fixed charge, and the layer was put at the interface by hand. The potentials have no explicit long-range electrostatics. PET-MAD's energies favour large dipoles more than r²SCAN's do, so it probably exaggerates differences between layers. The slab's free faces can set its gap. The melt's height is fixed by an assumed volume for each oxide, which the added thickness mostly repeats.", "note": "This is one small glass. Its step scatters from glass to glass by 0.6 to 1.2 V, depending on the layer, so only the mean of many is a prediction. A state's shares are as the DFT code divides it among the atoms, and another division would give other shares.", "zero_of_the_shifts": "The blank only adds HfO₂ to HfO₂, which should shift nothing, yet its vacuum step lies 0.21 ± 0.05 V from that of the stack with no layer, for an unknown cause. So the zero of these shifts is unsure by about that much, and those from the blank were mostly more negative than the measured ones.", "threshold_shift_of_all_cells_V": {"mean": -0.875, "standard_error": 0.082, "cells": 128, "mean_from_the_stack_with_no_layer": -0.662}, "r2SCAN": {"vacuum_step_hafnia_less_silica_eV": 0.863, "slab_gap_eV": 2.734, "highest_filled_state_shares": {"Si": 0.0, "O": 0.95, "Hf": 0.05, "Ra": 0.0}, "lowest_empty_state_shares": {"Si": 0.12, "O": 0.52, "Hf": 0.36, "Ra": 0.01}, "threshold_shift_V": -2.123, "largest_force_left_eV_per_angstrom": 0.292, "dopants": {"Ra": {"effective_coordination_number": 5.85, "oxygen_bond_angstrom": 2.748, "share_of_its_oxygens_on_Si": 0.3, "share_of_its_oxygens_on_Hf": 0.75}}, "Si_O_Si_bridges": 44, "oxygens_on_one_Si": 8, "O_O_bonds": 0}, "structure_from_the_learned_potentials": {"cell_angstrom": [10.5, 10.5, 28.0], "elements": "Si O Si O O O O O O Si O O O O Si Si O Si O Si O O O O Si O Si Si O O Si O O Si Si Si O O O Si O Si O O O Si Si Si Si O O O O O O O O O O O Si Si O O Si O O Si O O O O O O O Hf Hf O O Hf O O O Hf O O Hf O Hf O O Hf O Hf O O Hf Hf O O Hf O O Hf O O O O Hf Hf Hf O O O O O Hf O Hf O O O O O O O O Hf Hf O O O Hf Hf Hf O O O O O O Hf Hf O O Ra O Ra Ra O Ra O", "tags": "00010100001101010001111001111001111101100101001000011001000111011110001111212111112121212121211111221211212122221112212222211211122122121222122211111111", "positions_angstrom": [[9.522, 5.212, 6.29], [1.116, 10.161, 7.501], [8.882, 2.516, 6.283], [4.055, 1.2, 13.898], [2.77, 6.05, 5.458], [7.024, 4.981, 11.581], [8.828, 3.955, 5.506], [6.67, 3.954, 8.856], [2.35, 8.626, 5.576], [1.227, 9.735, 5.911], [0.718, 0.727, 15.201], [9.478, 5.811, 12.158], [7.623, 1.512, 6.016], [4.344, 8.499, 9.777], [9.323, 7.994, 6.23], [3.37, 4.401, 9.015], [2.025, 3.406, 5.195], [4.542, 7.228, 8.741], [2.175, 1.933, 7.246], [3.226, 0.862, 12.604], [8.274, 2.735, 12.401], [0.194, 1.08, 9.134], [2.664, 2.376, 12.003], [5.944, 7.46, 7.922], [6.15, 8.318, 6.542], [4.034, 0.023, 11.464], [9.927, 0.114, 14.498], [9.709, 7.619, 9.354], [2.021, 3.947, 9.838], [8.635, 5.38, 7.658], [1.447, 2.0, 5.789], [0.183, 2.602, 11.368], [6.197, 2.45, 10.865], [9.363, 1.751, 11.73], [8.394, 5.58, 10.976], [1.585, 3.387, 11.297], [1.71, 0.561, 5.068], [4.273, 3.118, 9.303], [8.638, 1.001, 10.488], [3.375, 7.465, 6.026], [9.518, 6.581, 5.448], [6.775, 3.406, 12.057], [7.717, 8.217, 6.122], [4.188, 5.782, 9.441], [3.365, 7.484, 7.651], [2.111, 4.739, 6.171], [0.52, 6.171, 11.743], [8.258, 4.146, 8.633], [6.875, 0.624, 7.182], [3.033, 4.495, 7.467], [9.944, 7.774, 7.736], [6.013, 3.437, 13.431], [1.946, 10.409, 12.952], [5.924, 9.937, 6.634], [8.842, 2.826, 7.881], [9.677, 9.205, 9.896], [4.935, 7.755, 5.571], [0.576, 4.932, 6.67], [10.242, 9.147, 5.542], [0.382, 6.787, 10.19], [9.275, 0.202, 9.212], [5.798, 2.673, 9.3], [5.98, 1.523, 8.175], [8.346, 6.915, 10.004], [3.34, 9.701, 10.239], [8.987, 4.372, 10.045], [1.06, 7.35, 12.677], [1.67, 0.915, 8.398], [10.326, 1.927, 5.911], [8.086, 10.448, 8.028], [1.421, 4.832, 12.083], [2.961, 0.444, 9.23], [7.31, 9.105, 16.776], [9.636, 7.124, 17.145], [1.292, 5.063, 22.928], [8.674, 8.103, 15.69], [8.298, 6.508, 21.397], [9.87, 1.732, 17.317], [10.104, 9.625, 17.388], [9.919, 8.191, 18.861], [8.207, 4.09, 19.074], [2.813, 1.749, 16.991], [6.541, 2.673, 20.922], [1.188, 0.602, 17.269], [1.286, 2.62, 22.865], [6.484, 6.772, 17.431], [3.041, 3.916, 22.504], [1.258, 7.24, 19.109], [6.542, 3.923, 22.508], [1.326, 4.006, 18.712], [4.796, 10.314, 22.924], [3.102, 2.888, 18.697], [10.039, 7.915, 20.907], [3.193, 8.126, 18.747], [8.227, 1.542, 19.289], [8.124, 6.344, 15.298], [8.346, 0.328, 17.619], [0.678, 9.226, 12.173], [6.546, 0.142, 21.111], [8.298, 10.32, 22.922], [6.466, 2.784, 18.797], [3.046, 5.387, 21.112], [8.549, 0.391, 15.254], [6.552, 8.215, 18.825], [10.042, 0.142, 21.1], [4.818, 6.792, 19.36], [3.04, 2.666, 20.916], [3.516, 6.95, 17.165], [4.796, 1.257, 21.402], [10.046, 9.169, 22.49], [1.293, 1.254, 21.389], [10.034, 2.669, 20.91], [9.983, 8.982, 14.178], [3.526, 4.225, 16.948], [8.369, 6.796, 19.267], [8.294, 2.627, 22.874], [4.796, 6.505, 21.401], [6.767, 1.546, 17.131], [3.047, 9.168, 22.494], [6.556, 7.921, 20.915], [3.049, 7.914, 20.912], [3.048, 0.138, 21.104], [4.79, 5.066, 22.932], [4.916, 9.263, 18.619], [1.273, 1.442, 19.186], [1.295, 7.872, 22.86], [4.776, 1.595, 19.21], [10.018, 3.087, 18.802], [8.148, 5.533, 17.613], [8.305, 7.877, 22.872], [6.545, 5.393, 21.118], [8.218, 9.398, 19.138], [8.293, 1.261, 21.396], [1.295, 6.5, 21.393], [4.892, 5.499, 17.747], [4.788, 2.623, 22.878], [9.661, 4.339, 17.014], [4.801, 7.873, 22.87], [8.295, 5.071, 22.929], [10.044, 5.387, 21.108], [2.342, 9.514, 17.595], [6.551, 9.17, 22.5], [10.041, 3.917, 22.5], [1.296, 10.314, 22.915], [6.519, 4.25, 17.121], [3.723, 3.629, 14.434], [1.895, 9.108, 10.654], [4.713, 10.467, 16.307], [1.324, 5.672, 16.626], [4.809, 4.086, 19.153], [8.13, 3.115, 15.215], [9.817, 0.559, 12.798]]}, "structure_after_r2SCAN": {"cell_angstrom": [10.5, 10.5, 28.0], "elements": "Si O Si O O O O O O Si O O O O Si Si O Si O Si O O O O Si O Si Si O O Si O O Si Si Si O O O Si O Si O O O Si Si Si Si O O O O O O O O O O O Si Si O O Si O O Si O O O O O O O Hf Hf O O Hf O O O Hf O O Hf O Hf O O Hf O Hf O O Hf Hf O O Hf O O Hf O O O O Hf Hf Hf O O O O O Hf O Hf O O O O O O O O Hf Hf O O O Hf Hf Hf O O O O O O Hf Hf O O Ra O Ra Ra O Ra O", "tags": "00010100001101010001111001111001111101100101001000011001000111011110001111212111112121212121211111221211212122221112212222211211122122121222122211111111", "positions_angstrom": [[9.522, 5.212, 6.29], [1.116, 10.161, 7.501], [8.882, 2.516, 6.283], [4.236, 1.631, 13.749], [2.77, 6.05, 5.458], [7.011, 5.077, 11.478], [8.828, 3.955, 5.506], [6.67, 3.954, 8.856], [2.35, 8.626, 5.576], [1.227, 9.735, 5.911], [0.806, 1.814, 14.966], [9.481, 5.868, 12.136], [7.623, 1.512, 6.016], [4.279, 8.503, 9.786], [9.323, 7.994, 6.23], [3.393, 4.422, 9.01], [2.025, 3.406, 5.195], [4.542, 7.228, 8.741], [2.175, 1.933, 7.246], [3.348, 1.099, 12.592], [8.249, 2.878, 12.37], [0.202, 1.132, 9.104], [2.598, 2.491, 11.926], [5.944, 7.46, 7.922], [6.15, 8.318, 6.542], [4.079, 0.178, 11.432], [10.171, 0.858, 14.419], [9.73, 7.716, 9.375], [2.032, 4.102, 9.826], [8.635, 5.38, 7.658], [1.447, 2.0, 5.789], [0.121, 2.89, 11.243], [6.141, 2.531, 10.898], [9.36, 1.973, 11.634], [8.403, 5.658, 10.942], [1.572, 3.561, 11.281], [1.71, 0.561, 5.068], [4.259, 3.108, 9.258], [8.629, 1.162, 10.422], [3.375, 7.465, 6.026], [9.518, 6.581, 5.448], [6.733, 3.532, 12.069], [7.717, 8.217, 6.122], [4.242, 5.778, 9.418], [3.365, 7.484, 7.651], [2.111, 4.739, 6.171], [0.511, 6.34, 11.792], [8.258, 4.146, 8.633], [6.875, 0.624, 7.182], [3.033, 4.495, 7.467], [9.944, 7.774, 7.736], [5.992, 3.753, 13.426], [2.199, 10.568, 13.159], [5.924, 9.937, 6.634], [8.842, 2.826, 7.881], [9.649, 9.295, 9.842], [4.935, 7.755, 5.571], [0.576, 4.932, 6.67], [10.242, 9.147, 5.542], [0.414, 6.926, 10.226], [9.268, 0.273, 9.214], [5.789, 2.68, 9.32], [5.98, 1.523, 8.175], [8.374, 6.994, 9.983], [3.338, 9.76, 10.305], [8.996, 4.446, 10.011], [0.95, 7.506, 12.801], [1.67, 0.915, 8.398], [10.326, 1.927, 5.911], [8.086, 10.448, 8.028], [1.462, 5.015, 12.086], [2.961, 0.416, 9.193], [7.236, 10.402, 16.786], [9.504, 8.312, 16.955], [1.335, 6.352, 22.766], [8.487, 9.294, 15.545], [8.34, 7.797, 21.236], [9.915, 2.938, 17.085], [10.213, 10.861, 17.354], [9.955, 9.363, 18.69], [8.289, 5.303, 19.008], [2.834, 3.008, 16.762], [6.584, 3.962, 20.76], [1.251, 1.818, 17.128], [1.329, 3.909, 22.704], [6.6, 7.991, 17.196], [3.084, 5.205, 22.343], [1.297, 8.47, 18.932], [6.585, 5.212, 22.347], [1.384, 5.253, 18.515], [4.838, 11.603, 22.763], [3.146, 4.184, 18.47], [10.082, 9.204, 20.745], [3.25, 9.357, 18.603], [8.297, 2.779, 19.137], [7.926, 7.79, 14.642], [8.423, 1.512, 17.551], [0.806, 9.488, 12.481], [6.588, 1.432, 20.95], [8.341, 11.609, 22.761], [6.51, 4.01, 18.62], [3.088, 6.676, 20.951], [8.694, 1.045, 14.992], [6.601, 9.434, 18.661], [10.085, 1.431, 20.939], [4.893, 7.995, 19.166], [3.083, 3.954, 20.755], [3.594, 8.24, 16.988], [4.838, 2.546, 21.241], [10.088, 10.458, 22.329], [1.336, 2.543, 21.228], [10.077, 3.958, 20.749], [10.391, 9.708, 14.43], [3.575, 5.49, 16.683], [8.382, 8.016, 19.144], [8.336, 3.916, 22.712], [4.838, 7.794, 21.239], [6.916, 2.778, 16.971], [3.09, 10.457, 22.333], [6.598, 9.21, 20.754], [3.092, 9.203, 20.75], [3.09, 1.428, 20.942], [4.832, 6.355, 22.771], [4.958, 10.479, 18.595], [1.293, 2.708, 18.992], [1.338, 9.161, 22.698], [4.824, 2.863, 18.995], [10.112, 4.306, 18.602], [8.193, 6.673, 17.574], [8.348, 9.166, 22.711], [6.587, 6.682, 20.957], [8.292, 10.604, 19.053], [8.336, 2.55, 21.234], [1.337, 7.789, 21.232], [4.94, 6.752, 17.495], [4.831, 3.912, 22.716], [9.686, 5.563, 16.859], [4.843, 9.162, 22.709], [8.338, 6.36, 22.768], [10.087, 6.676, 20.947], [2.429, 10.783, 17.49], [6.593, 10.459, 22.339], [10.084, 5.206, 22.339], [1.339, 11.603, 22.754], [6.609, 5.453, 16.988], [3.566, 4.138, 14.406], [1.896, 9.27, 10.84], [4.847, 11.642, 16.294], [1.354, 7.027, 16.374], [4.836, 5.349, 18.92], [8.224, 4.206, 15.048], [10.02, 0.842, 12.648]]}, "run_times": ["melt and quench of 2 cells with the learned potential PET-MAD, 64 runs (152 atoms): 1,861 to 4,522 s each on 4 vCPUs (AMD EPYC, Intel Xeon).", "r²SCAN relaxation, 128 runs (152 atoms): 225 to 1,373 s each on 16 vCPUs (AMD EPYC, Intel Xeon).", "HSE06 single point, 4 runs (152 atoms): 377 to 443 s each on 16 vCPUs (AMD EPYC)."]}